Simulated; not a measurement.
{"formula": "AgPO2F2", "space_group": "C2/c", "property": "Bader charges", "method": {"name": "r²SCAN, with Bader's analysis of the density", "program": "our DFT code", "known_error": "In our tests on over 100 crystals, our DFT code's and VASP's mean charges of an element differed by 0.01 e in the median, and by about 0.3 e at most, in perchlorates, where our DFT code's match a calculation with all the electrons."}, "notes": ["A Bader charge is not an oxidation state: in a salt it's usually smaller, and in an alloy it also counts how the atoms share the space.", "Our own script averages the atoms' charges, and gives any maximum of the density on a bond between two like atoms of a non-metal or metalloid to those atoms.", "The remaining notes are on the crystal's structure and ground state.", "r²SCAN puts Cu's and Ag's filled d levels too high, so such a compound's gap is typically 0.8 to 1.5 eV too narrow, and can close."], "values": {"mean_charges_e": {"Ag": 0.75, "P": 3.9, "O": -1.5, "F": -0.83}, "mean_basin_volumes_Å3": {"Ag": 19.9, "P": 2.9, "O": 15.6, "F": 16.7}}, "structure": {"cell": {"a": 11.615, "b": 24.221, "c": 5.985, "beta": 116.49}, "sites": [["Ag", "8f", 0.0715, 0.0585, 0.0291], ["Ag", "8f", 0.1634, 0.1875, 0.8926], ["P", "4e", 0, 0.1882, 0.25], ["P", "4e", 0, 0.6851, 0.25], ["P", "8f", 0.241, 0.0686, 0.687], ["O", "8f", 0.0034, 0.1574, 0.0375], ["O", "8f", 0.123, 0.2838, 0.8693], ["O", "8f", 0.1351, 0.0383, 0.4774], ["O", "8f", 0.2202, 0.0899, 0.8991], ["F", "8f", 0.0065, 0.3565, 0.559], ["F", "8f", 0.1136, 0.2297, 0.355], ["F", "8f", 0.1367, 0.4673, 0.2137], ["F", "8f", 0.2163, 0.3831, 0.4291]], "relaxed_in": "r²SCAN", "starting_structure": "a calculated one from the Materials Project"}, "ground_state": {"method": "r²SCAN", "program": "our DFT code", "energy_above_hull_meV_per_atom": 0, "magnetic_order": "none"}, "notes_on_the_results": {"notes": ["The basins leave out 7% of the cell, where the density is under 0.001 electrons per bohr³."]}, "run_times": {"this_property": ["Our DFT code, r²SCAN single point with Bader charges (48 atoms, 63 k-points): 36 s on 16 vCPUs (AMD EPYC)."]}}